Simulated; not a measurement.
{"step": "CH3CH(C)NCHCNC* → CH3CH(C)NCHC* + CN*", "face": "Ni(111)", "about": "Part of a network of reactions for the thermal atomic layer deposition of Ni on itself. The slab was cut from the crystal at rev-vdW-DF2's lattice (a = 3.497 Å), and is 6.1 Å thick, with its lowest 50% of atoms held. It's a magnet in rev-vdW-DF2, with up to 0.7 μB on an atom, and the learned potentials that proposed its structures take no spin. In rev-vdW-DF2's tests of this slab with Cl, CO and an adatom, a finer k-mesh than the energies' moved an energy of adsorption by up to 0.01 eV (0.8%), a wider cell (where the site was the same) by 0.007 eV (0.4%), and more held layers by 0.01 eV (0.6%), where the percentages are of those energies' mean size. r²SCAN+rVV10 makes the clean slab a stronger magnet than rev-vdW-DF2 does (0.81 μB an atom against 0.65), and can stand apart on it: counted from CH₄ and H₂, it puts a C atom 0.48 eV higher, against at most 0.13 on the pure metals without spin.", "method": "Plane-wave PAW DFT in our DFT code. rev-vdW-DF2 made the structures and vibrations, from starts that learned potentials proposed, and r²SCAN+rVV10, optB88-vdW and RPBE are single points on those structures. optB88-vdW is close kin to rev-vdW-DF2, so their agreement shows little, and RPBE has no dispersion, so it binds large fragments too weakly. A star marks what is adsorbed. Each fragment is alone in its cell on a clean face, where a film that grows is crowded and rough. Energies are electronic, with no zero-point energy unless they say so. The slab is Ni64, with its lowest 32 atoms held, in a cell of 0.85 nm² by 22.5 Å, with a dipole correction. Its k-mesh is 2×2 shifted for structures and 3×3 shifted for energies, which are extrapolated from a Gaussian smearing of 0.2 eV. Each energy had a search for lower electronic states. rev-vdW-DF2's also tested for a magnet, and the other methods have spin only where it found one. Wavenumbers are with the slab held still, so by the reduced mass the stretch of a bond to one of its atoms is too low, by up to about half where that atom is much the lighter. Reactants and products are each at their lowest found, and apart, from runs that aren't among those timed here. Atoms count as bonded within 1.22 times the sum of their covalent radii plus 0.1 Å, and hollows of different stacking aren't told apart.", "search": "The learned potential PET-MAD began 18 scans and 40 guesses with the bonds half made, and refined the lowest, which it also tried at 24 other places. Another learned potential climbed from 32 copies of the lowest tops. DFT tried 4 of the lowest paths, and a lower one may exist. Moves between sites and conformers are taken to be faster than the step. One calculator jumped between all these structures, which is the likely cause of any warning on its trajectory's energy.", "known_errors": ["Against 15 barriers of small molecules on Ru, Rh, Ir and NiAl, derived from measurements (three are those of functionals that match molecular beams, one of them RPBE), the mean absolute error was 0.41 eV (46% of the mean size) in rev-vdW-DF2, 0.50 (55%) in r²SCAN+rVV10, 0.35 (39%) in optB88-vdW and 0.16 (18%) in RPBE. On average rev-vdW-DF2 put the 7 from the gas 0.56 eV (77%) too low, the 5 splittings on the surface 0.29 eV (31%) too low and the 3 recombinations 0.28 eV (22%) too high. In rev-vdW-DF2, 29 differences between them of over 0.2 eV (0.87 on average) were 58% off, and 86% had the right sign. So rev-vdW-DF2 missed our pass mark (0.2 eV and 25%, with differences under 50% off and 85% right in sign). RPBE met it. Trends between faces are barely tested. No measured case had a halogen, a precursor or a large ligand, or was on Mo or a silicide.", "A random 162 steps were searched again on PET-MAD alone, about three times as hard and from another seed. In rev-vdW-DF2 its top was over 0.1 eV lower (about 14% of a typical barrier) in 24, and that much higher in 11. Only 10 of the lower ones were converged saddles that lead to the products, and those were at most 0.5 eV lower.", "As a test of the program alone, VASP made r²SCAN+rVV10 single points on the same structures for 1099 steps of smaller fragments without spin. Its barriers differed from our DFT code's by a mean 0.004 eV (0.6% of their mean size), and by at most 0.03."], "outcome": "The top is a saddle that was converged on DFT's forces, with a negative curvature along its mode. DFT relaxations from its two sides gave the structures before and after it. Those could stop at 0.05 eV/Å, so either may be a shelf and no true minimum.", "top_above_the_reactants_eV": {"rev-vdW-DF2": 0.64, "r²SCAN+rVV10": 0.6, "optB88-vdW": 0.61, "RPBE": 0.57, "range": "0.07 eV, 12% of their mean size (0.04 eV without RPBE)"}, "reaction_energy_eV": {"rev-vdW-DF2": -0.28, "r²SCAN+rVV10": -0.4, "optB88-vdW": -0.3, "RPBE": -0.54, "range": "0.26 eV, 68% of their mean size (0.12 eV without RPBE)", "signs": "agree"}, "rates": {"about": "By transition-state theory, at kT/h over the highest in free energy of the top and the two sides, with no tunnelling, diffusion or count of equivalent paths. Where two fragments meet, a constant is per site, and is to be multiplied by both coverages. The adsorbate's atoms vibrate harmonically on a rigid slab, with imaginary modes and those under 50 cm⁻¹ raised to that, which understates the entropy of what is loosely bound.", "°C": [200, 300, 400], "forward": {"rev-vdW-DF2_zero_point_change_to_the_top_eV": -0.05, "rev-vdW-DF2_prefactor_over_the_top_at_300_°C_per_s": "1.6e+13", "log10_rate_constant_per_s": {"rev-vdW-DF2": [6.8, 8.0, 8.8], "r²SCAN+rVV10": [7.3, 8.4, 9.1], "optB88-vdW": [7.1, 8.2, 9.0], "RPBE": [7.6, 8.6, 9.3], "range": [0.8, 0.6, 0.5], "range_without_RPBE": [0.5, 0.4, 0.3]}}, "backward": {"rev-vdW-DF2_zero_point_change_to_the_top_eV": -0.02, "rev-vdW-DF2_prefactor_over_the_top_at_300_°C_per_s": "5.2e+12", "log10_rate_constant_per_s": {"rev-vdW-DF2": [3.1, 4.8, 6.0], "r²SCAN+rVV10": [2.3, 4.2, 5.5], "optB88-vdW": [3.2, 4.9, 6.1], "RPBE": [1.1, 3.2, 4.6], "range": [2.1, 1.7, 1.5], "range_without_RPBE": [0.9, 0.7, 0.6]}}}, "in_rev-vdW-DF2": {"apart": {"CH3CH(C)NCHCNC*": "C to 3 Ni (×2); N to 1 Ni (×2); C to 2 Ni; C to 1 Ni", "CH3CH(C)NCHC*": "C to 3 Ni (×2)", "CN*": "C to 3 Ni; N to 3 Ni"}, "along_the_path": {"before": {"eV_against_the_top_on_the_structures_mesh": -0.64, "parting_N2–C3_Å": 1.4, "bonded": "C to 3 Ni (×2); N to 1 Ni (×2); C to 2 Ni; C to 1 Ni"}, "top": {"eV_against_the_top_on_the_structures_mesh": 0.0, "parting_N2–C3_Å": 1.89, "bonded": "C to 2 Ni; N to 1 Ni (×2); C to 3 Ni (×2); C to 1 Ni"}, "after": {"eV_against_the_top_on_the_structures_mesh": -0.76, "parting_N2–C3_Å": 3.68, "bonded": "C to 3 Ni (×3); C to 1 Ni; N to 1 Ni"}}, "at_the_top": {"bonds_to_the_slab_Å": {"C1–Ni(s)": [1.82, 2.0], "N2–Ni(s)": [2.26], "C3–Ni(s)": [1.85, 1.95, 1.97], "C4–Ni(s)": [2.24], "N6–Ni(s)": [1.92], "C9–Ni(s)": [1.82, 1.84, 1.89]}, "own_bonds_Å": {"C1–N2": 1.22, "C3–C4": 1.44, "C4–N6": 1.34, "N6–C7": 1.49, "C7–C9": 1.52, "C7–C10": 1.53}, "bader_charge_e": -1.32, "bader_charges_e": {"C1": 0.48, "N2": -1.08, "C3": -0.28, "C4": 0.48, "N6": -1.0, "C7": 0.33, "C9": -0.43, "C10": 0.03}, "work_function_eV": {"clean": 5.33, "with_it": 4.7}, "d_band_centre_of_the_bonded_atoms_when_clean_eV": -1.46, "moment_of_the_cell_μB": {"clean": 41.45, "with_it": 38.38}, "largest_move_of_a_slab_atom_Å": 0.58, "wavenumbers_cm-1": "299i 100 106 142 193 231 241 264 280 340 371 403 418 422 455 485 574 617 621 839 863 925 1025 1043 1071 1141 1199 1239 1284 1340 1349 1427 1430 1736 2896 2941 3006 3014 3025", "structure_Å": "C1 0.00 0.00 1.69; N2 -1.02 -0.18 2.34; C3 -2.50 -0.74 1.31; C4 -3.66 -0.57 2.15; H5 -3.65 0.14 2.99; N6 -4.73 -1.33 1.92; C7 -6.05 -0.96 2.49; H8 -5.96 -0.02 3.07; C9 -6.90 -0.71 1.25; C10 -6.60 -2.08 3.39; H11 -5.95 -2.21 4.27; H12 -7.61 -1.82 3.72; H13 -6.64 -3.02 2.82; Ni(s) -1.22 0.16 0.11; Ni(s) -8.46 0.10 0.57; Ni(s) -2.36 -2.06 0.02; Ni(s) -3.65 0.20 0.05; Ni(s) -4.86 -2.02 0.14; Ni(s) -6.11 0.23 -0.08; Ni(s) -7.32 -2.03 0.03"}}, "run_times": ["a search for a fragment's poses with the learned potential PET-MAD (77 atoms): 1,175 s on 16 vCPUs (Intel Xeon).", "a search for a step's saddles with the learned potential PET-MAD (77 atoms): 529 s on 16 vCPUs (Intel Xeon).", "rev-vdW-DF2 search for a saddle and its ends in our DFT code, with the learned potential PET-MAD choosing the steps, 2 runs (77 atoms): 853 to 1,836 s each on 16 vCPUs (AMD EPYC).", "rev-vdW-DF2 relaxation of a slab in our DFT code (64 atoms): 78 s on 16 vCPUs (AMD EPYC).", "rev-vdW-DF2 single point on a slab in our DFT code, with a search for lower electronic states, 3 runs (64 to 77 atoms): 145 to 366 s each on 16 vCPUs (AMD EPYC, Intel Xeon).", "r²SCAN+rVV10 single point on a slab in our DFT code, with a search for lower electronic states, 2 runs (64 to 77 atoms): 550 to 593 s each on 16 vCPUs (AMD EPYC, Intel Xeon).", "optB88-vdW single point on a slab in our DFT code, with a search for lower electronic states, 2 runs (64 to 77 atoms): 158 to 179 s each on 16 vCPUs (AMD EPYC, Intel Xeon).", "RPBE single point on a slab in our DFT code, with a search for lower electronic states, 2 runs (64 to 77 atoms): 264 to 316 s each on 16 vCPUs (Intel Xeon).", "searches for saddles and their ends with a learned potential, and not DFT (77 atoms): 25 s on one shared H100.", "rev-vdW-DF2 force constants of an adsorbate by finite differences in our DFT code, 3 runs (77 atoms): 605 to 857 s each on 16 vCPUs (AMD EPYC, Intel Xeon)."]}